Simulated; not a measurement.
{"formula": "AlSiO3", "space_group": "P-31m", "property": "band gap under pressure", "method": {"name": "r²SCAN, from cells of slightly less and more volume with the shape and atoms relaxed, at 0 K", "program": "dft", "known_error": "In our tests of r²SCAN on nine mostly stiff crystals without moments, the gap's dE/d ln V was on average 1.0 eV from the measured one and its dE/dP 7 meV per GPa, though a soft crystal's error per GPa can be many times that."}, "notes": ["The remaining notes are on the crystal's structure and ground state.", "The gap in r²SCAN is typically 20 to 30% too narrow, by our tests."], "caution": "Some of these results are doubtful; see the notes after them.", "values": {"gap_slope_with_pressure_meV_per_GPa": 20.1, "gap_slope_with_log_volume_eV": -3.29, "least_direct_gap_slope_with_log_volume_eV": null, "hydrostatic_bulk_modulus_GPa": 164}, "structure": {"cell": {"a": 4.712, "c": 5.587}, "sites": [["Al", "2c", "1/3", "2/3", 0], ["Si", "2e", 0, 0, 0.292], ["O", "6k", 0.33, 0, 0.1871]], "relaxed_in": "r²SCAN", "starting_structure": "a calculated one from the Alexandria database"}, "ground_state": {"method": "r²SCAN", "program": "dft", "energy_above_hull_meV_per_atom": 82, "band_gap_eV": 5.89, "magnetic_order": "none"}, "notes_on_the_results": {"notes": ["With 2% less and more volume (steps of 0.02 in ln V), and the shape and atoms relaxed, the pressure changes by +3.41 and −3.14 GPa, which is a bulk modulus of 164 GPa. Each 1% of volume changes a by 0.26% and c by 0.47%.", "The r²SCAN gap changes by +66 meV when squeezed and by −65 meV when stretched, so dE/d ln V is −3.29 eV and dE/dP is 20.1 meV per GPa.", "The least direct gap changes by +60 meV when squeezed and by −140 meV when stretched. Those make no single slope. The squeezed side alone gives a dE/d ln V of −2.99 eV and the stretched side −6.99, and neither counts as a result."]}, "run_times": {"this_property": ["r²SCAN relaxation in a fixed cell, 3 runs (10 atoms, 448 k-points): from 12 s to 37 s (both of those: 5 steps) on 4 vCPUs, summing to 66 s.", "r²SCAN relaxation in a fixed cell, 2 runs (10 atoms, 448 k-points): 5 s (2 steps) and 7 s (3 steps) on 16 vCPUs (AMD EPYC).", "r²SCAN single point with band energies, 3 runs (10 atoms): from 7 s (100 k-points, bands at 36 k-points) to 7 s (81 k-points, bands at 40 k-points) on 4 vCPUs (AMD EPYC), summing to 21 s.", "Together these used 9.0 vCPU-minutes."]}}